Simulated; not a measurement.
{"formula": "SrSnS3", "space_group": "Pnma", "property": "band gap", "method": {"name": "HSE06, without phonons or spin–orbit coupling, but for the values that name the coupling", "program": "dft", "known_error": "In our tests on 150 semiconductors to which it gave 1 to 4 eV, HSE06 missed the measured gap by 0.3 eV on average, and was up to about 1 eV too narrow in ionic ones."}, "notes": ["HSE06's band edges were sought on its k-mesh, at points where the ground state's bands lie at or near their edges, and where its own levels pointed to a narrower gap. So a place that symmetry doesn't fix is usually taken from those bands, and is only rough.", "The change that spin–orbit coupling makes to the gap is from HSE06 made self-consistent with it.", "Coordinates of k are in the reciprocal axes of the conventional cell."], "values": {"band_gap_eV": 1.61, "gap_type": "indirect", "valence_top_at": "near k = (0, 0.18, 0.11)", "conduction_bottom_at": "near k = (0.27, 0, 0)", "least_direct_gap_eV": 1.92, "least_direct_gap_at": "near k = (0.27, 0, 0)", "band_gap_with_spin_orbit_eV": 1.61, "least_direct_gap_with_spin_orbit_eV": 1.92}, "structure": {"cell": {"a": 8.336, "b": 3.888, "c": 14.179}, "sites": [["Sr", "4c", 0.0754, 0.25, 0.1769], ["Sn", "4c", 0.3278, 0.25, 0.9422], ["S", "4c", 0.2039, 0.25, 0.785], ["S", "4c", 0.3472, 0.25, 0.5047], ["S", "4c", 0.4737, 0.25, 0.1043]], "relaxed_in": "r²SCAN", "starting_structure": "a calculated one from the Materials Project"}, "ground_state": {"method": "r²SCAN", "program": "dft", "energy_above_hull_meV_per_atom": 4, "band_gap_eV": 1.12, "band_gap_with_spin_orbit_eV": 1.12, "magnetic_order": "none"}, "run_times": {"this_property": ["HSE06 single point with band energies (20 atoms, 32 k-points, bands at 4 k-points): 30 s on 32 vCPUs (AMD EPYC).", "HSE06 single point with band energies (20 atoms, 10 k-points, bands at 2 k-points): 18 s on 16 vCPUs (AMD EPYC).", "HSE06+SOC single point with band energies (20 atoms, 10 k-points, bands at 2 k-points): 84 s on 32 vCPUs (AMD EPYC).", "Together these used 66 vCPU-minutes."]}}